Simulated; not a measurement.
{"fragment": "AlI2", "formula": "AlI2", "face": "θ-CuAl₂(001)", "about": "Part of a network of reactions for the thermal atomic layer deposition of CuAl2 on itself. The slab was cut from the crystal at rev-vdW-DF2's lattice (a = 6.044, c = 4.870 Å), and is 7.1 Å thick, with its lowest 55% of atoms held and Al outermost. In rev-vdW-DF2 it had the lowest surface energy of 29 endings of 9 low-index faces that aren't polar, each in its smallest cell, at chemical potentials midway between those of the film's equilibria with its two neighbouring solids. In rev-vdW-DF2's tests of this slab with Cl, CO and an adatom, a finer k-mesh than the energies' moved an energy of adsorption by up to 0.07 eV (5.8%), a wider cell (where the site was the same) by 0.02 eV (1.8%), and more held layers by 0.10 eV (8.0%), where the percentages are of those energies' mean size. The film is taken to be this form of the crystal, though it may grow in another, or be amorphous.", "method": "Plane-wave PAW DFT. rev-vdW-DF2 made the structures and vibrations, from starts that learned potentials proposed, and r²SCAN+rVV10, optB88-vdW and RPBE are single points on those structures. optB88-vdW is close kin to rev-vdW-DF2, so their agreement shows little, and RPBE has no dispersion, so it binds large fragments too weakly. A star marks what is adsorbed. Each fragment is alone in its cell on a clean face, where a film that grows is crowded and rough. Energies are electronic, with no zero-point energy unless they say so. The slab is Al64Cu24, with its lowest 48 atoms held, in a cell of 1.46 nm² by 25 Å, with a dipole correction. Its k-mesh is 3×3 for structures and 3×3 for energies, which are extrapolated from a Gaussian smearing of 0.2 eV. Each energy had a search for lower electronic states. rev-vdW-DF2's also tested for a magnet, and the other methods have spin only where it found one. Free molecules and solids were relaxed in rev-vdW-DF2 too, in cells and meshes of their own, and each method has one cutoff for them and the slab. Atoms count as bonded within 1.22 times the sum of their covalent radii plus 0.1 Å, and hollows of different stacking aren't told apart. Wavenumbers are with the slab held still, so by the reduced mass the stretch of a bond to one of its atoms is too low, by up to about half where that atom is much the lighter.", "search": "The learned potential PET-MAD relaxed 112 starts, which were made by docking it at random sites. It then tried 64 changes to the lowest. Another learned potential relaxed 144 more starts. DFT relaxed 5 of the proposed structures.", "known_errors": ["Against 9 binding energies of H, O and small molecules on Ru, Rh and Ir, derived from measurements, the mean absolute error was 0.33 eV (29% of the mean size) in rev-vdW-DF2, 0.49 (43%) in r²SCAN+rVV10, 0.33 (29%) in optB88-vdW and 0.29 (25%) in RPBE. In rev-vdW-DF2, all of them were too strong. RPBE's error is mostly that of NH₃ and two alkanes, which it binds too weakly or not at all. In rev-vdW-DF2, 7 differences between them of over 0.2 eV (0.61 on average) were 25% off, and 100% had the right sign. So rev-vdW-DF2 missed our pass mark (0.2 eV and 25%, with differences under 50% off and 85% right in sign). Trends between faces are barely tested. No measured case had a halogen, a precursor or a large ligand, or was on Mo or a compound.", "In all 26 whole reactions that were checked against tabulated enthalpies (of metal halides, carbonyls and RuO₄), all four methods put the way from the gaseous precursor to the film too far uphill, by a mean 1.6 to 1.9 eV a molecule (47% to 57% of the mean size). Their spread doesn't show this error, and how it's shared among the steps is unknown.", "A random 75 early fragments were searched again, about three times as hard and from another seed. In rev-vdW-DF2 that found a state over 0.1 eV lower (3% of a mean formation energy) in 6 of them, by at most 0.8 eV. The larger ones among them had had about 50 to 65 starts on PET-MAD, where later ones have 112."], "first_starts_that_became_something_else_on_PET-MAD": {"AlI* + I*": 2}, "formation_energy_eV": {"reaction": "Al(solid) + 2 HI(g) → AlI2* + H2(g)", "rev-vdW-DF2": -3.3, "r²SCAN+rVV10": -3.35, "optB88-vdW": -3.58, "RPBE": -2.63, "range": "0.95 eV, 30% of their mean size (0.28 eV without RPBE)", "signs": "agree"}, "in_rev-vdW-DF2": {"bonded": "Al to 2 Al; I to 1 Al (×2)", "bonds_to_the_slab_Å": {"Al1–Al(s)": [2.54, 2.54], "I2–Al(s)": [2.97], "I3–Al(s)": [2.97]}, "own_bonds_Å": {"Al1–I2": 2.66, "Al1–I3": 2.66}, "bader_charge_e": "not given, as its basins were doubtful", "work_function_eV": {"clean": 4.06, "with_it": 4.32}, "largest_move_of_a_slab_atom_Å": 0.67, "wavenumbers_cm-1": "29 32 40 44 53 95 246 280 287", "poses_and_their_eV_above_it_on_the_structures_mesh": [["Al to 2 Al; I to 1 Al (×2)", 0.0], ["Al to 3 Al; I to 1 Al", 0.18], ["Al to 3 Al and 1 Cu; I to 1 Al (×2)", 0.24]], "structure_Å": "Al1 0.00 0.00 1.98; I2 -1.70 1.70 3.11; I3 1.70 -1.70 3.11; Al(s) -1.35 -1.35 0.30; Al(s) 1.35 1.35 0.30; Al(s) -2.08 2.08 0.19; Al(s) 2.08 -2.08 0.19"}, "run_times": ["a search for a fragment's poses with the learned potential PET-MAD (91 atoms): 313 s on 16 vCPUs (AMD EPYC).", "relaxations with a learned potential, and not DFT (91 atoms): 14 s on one shared H100.", "rev-vdW-DF2 relaxation of a slab, 6 runs (88 to 91 atoms): 45 to 257 s each on 16 vCPUs (AMD EPYC).", "rev-vdW-DF2 single point on a slab, with a search for lower electronic states, 3 runs (88 to 91 atoms): 29 to 400 s each on 16 vCPUs (AMD EPYC).", "r²SCAN+rVV10 single point on a slab, with a search for lower electronic states, 2 runs (88 to 91 atoms): 112 to 151 s each on 16 vCPUs (AMD EPYC).", "optB88-vdW single point on a slab, with a search for lower electronic states, 2 runs (88 to 91 atoms): 32 to 42 s each on 16 vCPUs (AMD EPYC).", "RPBE single point on a slab, with a search for lower electronic states, 2 runs (88 to 91 atoms): 34 to 55 s each on 16 vCPUs (AMD EPYC).", "rev-vdW-DF2 force constants of an adsorbate by finite differences in the DFT code (91 atoms): 411 s on 16 vCPUs (AMD EPYC)."]}